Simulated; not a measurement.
{"property": "hyperfine couplings of a paramagnetic defect, as ESR and ENDOR would see them", "host": "wurtzite GaN", "formula": "GaN", "defect": "Sn on a site of Ga next to a vacancy of N", "symbol": "Sn_Ga–v_N", "charge": 1, "spin_S": "1/2", "method": "Every coupling is calculated by DFT, and not measured, in the plane-wave PAW program VASP 6.6.1 (a patched build), with the tensors as in Szász, Hornos, Marsman and Gali (Phys. Rev. B 88, 075202). Each is under its method's name: the screened hybrid HSE06; DD-PBE0, an unscreened hybrid with a share of 1/ε∞ = 0.184 of exact exchange (with ε∞ from r²SCAN in our DFT code); the meta-GGA r²SCAN; or the GGA PBEsol. With less exact exchange a trapped carrier tends to spread further. The cell has 156 sites, on r²SCAN's lattice from our DFT code, with one mean-value k-point, a cutoff of 405 eV and the PAW files Ga_d_GW, N and Sn_d_GW. The starting structure and the spin came from an earlier search over sites, shapes and spins, in r²SCAN and HSE06 in our DFT code. HSE06 relaxed it at that spin, aiming at forces under 0.05 eV/Å. Each method was then made self-consistent at that one structure and spin, from HSE06's orbitals. To show the one k-point's error, which is probably smaller in the hybrids, PBEsol was also run on a 2×2×2 Monkhorst–Pack mesh. The contact term includes VASP's perturbative term for the core's polarisation at N, which VASP finds with a GGA's potential in every method. It leaves out the frozen core's polarisation at Ga and Sn. The calculation is scalar-relativistic, with no spin–orbit coupling, and so has no g shift and no orbital term. It has no vibrations either. Nuclear spins, moments and abundances are from EasySpin's table, after Stone (IAEA INDC(NDS)-0658 and 0650).", "lab_check": "For nuclei other than transition-metal guests' own, the method passed its check against 73 measured couplings of 45 centres: HSE06's median error in a coupling's size was 7%, with 65 within 30%. DD-PBE0's was 7%, r²SCAN's 10% and PBEsol's 19%. HSE06's median error in 16 measured quadrupole couplings' sizes was 8%, and 58 of 71 centres had the point group of their source's model. Signs weren't checked, and many of the measured values were read from abstracts or from others' tables. Another 8 measured centres have no finished calculation.", "known_error": "In tests in HSE06 on a few centres, the largest coupling of the atom with the most spin changed by up to 7% in a cell twice as large (5 centres, in SiC, AlN, Si₃N₄ and HfO₂), by up to 3% with a higher cutoff and finer grids (9 centres), and by under 1% when relaxed further (10). In the first two of those tests, weaker couplings changed by up to 11% and 6%. All of those were at the Γ point. For five more centres in smaller cells of InGaZnO₄, In₂O₃ and ZnO, three of them at a mean-value point, the higher cutoff and finer grids changed none by over 4%. In narrower gaps the spin reaches further, and the errors are larger: for Se⁺ in Si, in PBEsol, 512 sites on a mesh changed the nearest Si's coupling by about 20%, and a weaker one by over a factor of two. Each PAW file was tested on a few small radicals or free ions, against all-electron X2C in PySCF in the same functional, with the coupling's operator by our own code. Each isotope below has VASP's error in a for the worst test with s-like spin, and for the worst with pure p or d spin, whose a comes from polarisation alone, where there was such a test. Those errors are percentages of the all-electron HSE06 value, and a positive one lies on the side away from zero. With p or d spin, much of r²SCAN's and PBEsol's difference from HSE06 in a is this error in the core's treatment, so b and the atoms' spins compare the functionals more fairly. The field gradients weren't tested in that way. Quadrupole couplings of B, Zn, Ga, Ge and In may be somewhat off. Searching 61 defects again, with three times the random moves, found a lower state at 7 of their 183 stable charges (4%).", "definitions": "Couplings are for H = S·A·I, with the state's whole spin S, and include the sign of the isotope's magnetic moment. The isotropic part a is the contact term. The axial part b is half of the dipolar principal value of largest size, so an axial tensor has a + 2b along its axis and a − b across it. At g = 2, 28.0 MHz splits a line by 1 mT. Vzz is the electric field gradient's principal value of largest size, and η is |Vxx − Vyy|/|Vzz|. In the methods other than HSE06, b and Vzz are from the principal values whose axes lie nearest to HSE06's. An atom's spin is the net spin, in electrons, of all the space that is nearer to it than to any other atom, so a vacancy's is shared among its neighbours. The parts by angular momentum are those within its PAW sphere, which misses much of a diffuse orbital and can take in some of a neighbour's. Places are in Å from the defect's middle. They and the axes are in the Cartesian frame of the primitive cell below. A small v is a vacancy.", "structure_in_HSE06": {"in_words": "One Sn lies 0.34 Å from a 4-fold site of Ga, with 3 N at 2.10 to 2.13 Å. A 4-fold site of N is empty, 1.63 Å from the Sn.", "atoms_as_element_x_y_z_spin": ["Sn -0.63 -0.42 0.29 0.12", "Ga 0.61 2.35 0.30 0.18", "Ga 2.25 -0.63 0.44 0.13", "Ga 0.62 0.51 -2.37 0.14", "N -0.95 -2.41 -0.33 0.05", "N -0.94 -0.48 2.37 0.04", "N -2.50 0.43 -0.29 0.00"]}, "spin_on_all_atoms_by_element": {"HSE06": {"Ga": 0.51, "N": 0.36, "Sn": 0.12}, "DD-PBE0": {"Ga": 0.51, "N": 0.37, "Sn": 0.12}, "r²SCAN": {"Ga": 0.51, "N": 0.38, "Sn": 0.11}, "PBEsol": {"Ga": 0.49, "N": 0.39, "Sn": 0.12}, "PBEsol on the mesh": {"Ga": 0.48, "N": 0.39, "Sn": 0.12}}, "isotopes": {"¹¹⁹Sn": {"I": "1/2", "γ/2π_MHz/T": -15.966, "natural_abundance_percent": 8.59, "tests_on_radicals": {"with s-like spin": {"all_electron_a_in_HSE06_MHz": -4108, "VASP's_error_percent": {"HSE06": -2, "r²SCAN": -3, "PBEsol": 4}}, "with pure p spin": {"all_electron_a_in_HSE06_MHz": -1134, "VASP's_error_percent": {"HSE06": -9, "r²SCAN": -22, "PBEsol": 8}}, "VASP's_error_in_b_in_HSE06_percent": 0}}, "⁶⁹Ga": {"I": "3/2", "γ/2π_MHz/T": 10.248, "Q_barn": 0.171, "natural_abundance_percent": 60.108, "tests_on_radicals": {"with s-like spin": {"all_electron_a_in_HSE06_MHz": 1783, "VASP's_error_percent": {"HSE06": -1, "r²SCAN": -3, "PBEsol": 0}}, "with pure p spin": {"all_electron_a_in_HSE06_MHz": -310, "VASP's_error_percent": {"HSE06": 22, "r²SCAN": 31, "PBEsol": 5}}, "VASP's_error_in_b_in_HSE06_percent": -2}}, "¹⁴N": {"I": "1", "γ/2π_MHz/T": 3.078, "Q_barn": 0.02044, "natural_abundance_percent": 99.632, "tests_on_radicals": {"with s-like spin": {"all_electron_a_in_HSE06_MHz": 127, "VASP's_error_percent": {"HSE06": 2, "r²SCAN": 13, "PBEsol": 5}}, "with pure p spin": {"all_electron_a_in_HSE06_MHz": 26.2, "VASP's_error_percent": {"HSE06": 6, "r²SCAN": 67, "PBEsol": 22}}, "VASP's_error_in_b_in_HSE06_percent": 3}}}, "about_the_shells": "No symmetry was imposed on the runs. The approximate point group has those of the crystal's operations that keep the nearby atoms within 0.07 Å (0.2 Å in a flexible network, if its bonds match), and the main spins and their couplings within 15%, in HSE06 or on a mesh if one was run. Spins and tensors are averaged over it, since the supercell and its k-point often have less symmetry than the defect. Where they split like nuclei by more than that, the group found is too low. A shell is the nuclei of one element that lie about as far from the defect's middle and whose principal values match within about 5% of the largest, by symmetry or by chance. Its values are their mean, and its place, neighbours and axis are those of one of them. Only the defect's own atoms, those with the most spin and the most strongly coupled are given, and none that lies nearly as close to the defect's image in the next cell. The values are for one frozen structure, whose spin can be gathered on fewer atoms than ESR finds. A real centre that hops or tunnels between like distortions shows their average, and one on another of the host's sites may differ.", "approximate_point_group": "C1", "shells": [{"nucleus": "¹¹⁹Sn", "count": 1, "role": "the defect's own", "place_Å": "-0.63 -0.42 0.29", "from_the_nearest_atom_with_the_most_spin_Å": 3.04, "neighbours": "3 N at 2.10 to 2.13 Å", "spin_on_each_atom": {"HSE06": 0.125, "DD-PBE0": 0.124, "r²SCAN": 0.114, "PBEsol": 0.12, "PBEsol on the mesh": 0.122}, "spin_in_its_sphere_in_HSE06": {"s": 0.025, "p": 0.032, "d": 0.029, "f": 0.003}, "isotropic_a_MHz": {"HSE06": -1221, "DD-PBE0": -1269, "r²SCAN": -1274, "PBEsol": -1466, "PBEsol on the mesh": -1544}, "axial_b_MHz": {"HSE06": -120, "DD-PBE0": -114, "r²SCAN": -115, "PBEsol": -92.2, "PBEsol on the mesh": -93.9}, "principal_values_in_HSE06_MHz": [-1461, -1123, -1079], "axis_of_b_in_HSE06": "0.89 -0.41 0.20"}, {"nucleus": "⁶⁹Ga", "count": 1, "role": "the one with the most spin in HSE06", "place_Å": "0.61 2.35 0.30", "neighbours": "3 N at 1.92 to 1.96 Å", "spin_on_each_atom": {"HSE06": 0.179, "DD-PBE0": 0.174, "r²SCAN": 0.176, "PBEsol": 0.16, "PBEsol on the mesh": 0.152}, "spin_in_its_sphere_in_HSE06": {"s": 0.037, "p": 0.06, "d": 0.005}, "isotropic_a_MHz": {"HSE06": 703, "DD-PBE0": 699, "r²SCAN": 740, "PBEsol": 696, "PBEsol on the mesh": 639}, "axial_b_MHz": {"HSE06": 38.9, "DD-PBE0": 38.4, "r²SCAN": 39.5, "PBEsol": 35.2, "PBEsol on the mesh": 33.2}, "principal_values_in_HSE06_MHz": [781, 665, 663], "axis_of_b_in_HSE06": "0.05 0.88 0.47", "quadrupole_coupling_eQVzz/h_MHz": {"HSE06": 43.4, "DD-PBE0": 43.4, "r²SCAN": 41.6, "PBEsol": 43.1, "PBEsol on the mesh": 43.5}, "η_in_HSE06": 0.38}, {"nucleus": "⁶⁹Ga", "count": 1, "place_Å": "2.25 -0.63 0.44", "from_the_nearest_atom_with_the_most_spin_Å": 3.4, "neighbours": "3 N at 1.92 to 1.94 Å", "spin_on_each_atom": {"HSE06": 0.128, "DD-PBE0": 0.125, "r²SCAN": 0.127, "PBEsol": 0.112, "PBEsol on the mesh": 0.112}, "spin_in_its_sphere_in_HSE06": {"s": 0.022, "p": 0.041, "d": 0.01}, "isotropic_a_MHz": {"HSE06": 426, "DD-PBE0": 428, "r²SCAN": 464, "PBEsol": 426, "PBEsol on the mesh": 417}, "axial_b_MHz": {"HSE06": 29.5, "DD-PBE0": 29.0, "r²SCAN": 30.7, "PBEsol": 25.3, "PBEsol on the mesh": 25.4}, "principal_values_in_HSE06_MHz": [485, 397, 395], "axis_of_b_in_HSE06": "0.97 -0.19 0.16", "quadrupole_coupling_eQVzz/h_MHz": {"HSE06": 50.4, "DD-PBE0": 50.2, "r²SCAN": 48.4, "PBEsol": 49.4, "PBEsol on the mesh": 49.3}, "η_in_HSE06": 0.19}, {"nucleus": "⁶⁹Ga", "count": 1, "place_Å": "0.62 0.51 -2.37", "from_the_nearest_atom_with_the_most_spin_Å": 3.24, "neighbours": "3 N at 1.90 to 1.93 Å", "spin_on_each_atom": {"HSE06": 0.139, "DD-PBE0": 0.136, "r²SCAN": 0.135, "PBEsol": 0.122, "PBEsol on the mesh": 0.136}, "spin_in_its_sphere_in_HSE06": {"s": 0.021, "p": 0.043, "d": 0.006}, "isotropic_a_MHz": {"HSE06": 399, "DD-PBE0": 400, "r²SCAN": 431, "PBEsol": 394, "PBEsol on the mesh": 466}, "axial_b_MHz": {"HSE06": 28.5, "DD-PBE0": 28.3, "r²SCAN": 29.2, "PBEsol": 25.6, "PBEsol on the mesh": 28.9}, "principal_values_in_HSE06_MHz": [456, 371, 370], "axis_of_b_in_HSE06": "-0.05 0.15 0.99", "quadrupole_coupling_eQVzz/h_MHz": {"HSE06": 58.8, "DD-PBE0": 58.5, "r²SCAN": 56.6, "PBEsol": 57.4, "PBEsol on the mesh": 55.7}, "η_in_HSE06": 0.23}, {"nucleus": "⁶⁹Ga", "count": 1, "place_Å": "-0.97 5.05 0.35", "from_the_nearest_atom_with_the_most_spin_Å": 3.13, "neighbours": "4 N at 1.93 to 1.95 Å", "spin_on_each_atom": {"HSE06": 0.007, "DD-PBE0": 0.007, "r²SCAN": 0.007, "PBEsol": 0.008, "PBEsol on the mesh": 0.007}, "spin_in_its_sphere_in_HSE06": {"s": 0.003, "p": 0.003, "d": 0.001}, "isotropic_a_MHz": {"HSE06": 50.8, "DD-PBE0": 53.5, "r²SCAN": 58.0, "PBEsol": 65.4, "PBEsol on the mesh": 53.9}, "axial_b_MHz": {"HSE06": 2.69, "DD-PBE0": 2.7, "r²SCAN": 2.77, "PBEsol": 2.59, "PBEsol on the mesh": 2.57}, "principal_values_in_HSE06_MHz": [56.2, 48.2, 48.1], "axis_of_b_in_HSE06": "0.25 0.88 0.41", "quadrupole_coupling_eQVzz/h_MHz": {"HSE06": -4.73, "DD-PBE0": -4.72, "r²SCAN": -4.7, "PBEsol": -4.69, "PBEsol on the mesh": -4.63}, "η_in_HSE06": 0.57}, {"nucleus": "⁶⁹Ga", "count": 1, "place_Å": "0.63 2.29 -4.88", "from_the_nearest_atom_with_the_most_spin_Å": 5.18, "neighbours": "4 N at 1.94 to 1.96 Å", "spin_on_each_atom": {"HSE06": 0.008, "DD-PBE0": 0.008, "r²SCAN": 0.009, "PBEsol": 0.009, "PBEsol on the mesh": 0.009}, "spin_in_its_sphere_in_HSE06": {"s": 0.003, "p": 0.005, "d": 0.001}, "isotropic_a_MHz": {"HSE06": 48.6, "DD-PBE0": 50.5, "r²SCAN": 54.5, "PBEsol": 57.9, "PBEsol on the mesh": 61.6}, "axial_b_MHz": {"HSE06": 3.38, "DD-PBE0": 3.42, "r²SCAN": 3.58, "PBEsol": 3.44, "PBEsol on the mesh": 3.49}, "principal_values_in_HSE06_MHz": [55.4, 45.3, 45.1], "axis_of_b_in_HSE06": "0.00 0.30 0.95", "quadrupole_coupling_eQVzz/h_MHz": {"HSE06": 7.91, "DD-PBE0": 7.88, "r²SCAN": 7.85, "PBEsol": 7.81, "PBEsol on the mesh": 7.58}, "η_in_HSE06": 0.69}, {"nucleus": "⁶⁹Ga", "count": 1, "place_Å": "3.85 -3.29 0.36", "from_the_nearest_atom_with_the_most_spin_Å": 6.51, "neighbours": "4 N at 1.93 to 1.95 Å", "spin_on_each_atom": {"HSE06": 0.006, "DD-PBE0": 0.006, "r²SCAN": 0.007, "PBEsol": 0.007, "PBEsol on the mesh": 0.006}, "spin_in_its_sphere_in_HSE06": {"s": 0.002, "p": 0.003, "d": 0.001}, "isotropic_a_MHz": {"PBEsol": 61.7, "PBEsol on the mesh": 44.8}, "axial_b_MHz": {"HSE06": 2.23, "DD-PBE0": 2.24, "r²SCAN": 2.38, "PBEsol": 2.14, "PBEsol on the mesh": 2.09}, "principal_values_in_HSE06_MHz": [52.0, 45.4, 45.2], "axis_of_b_in_HSE06": "0.82 -0.20 0.54", "quadrupole_coupling_eQVzz/h_MHz": {"HSE06": -5.27, "DD-PBE0": -5.25, "r²SCAN": -5.17, "PBEsol": -5.19, "PBEsol on the mesh": -5.15}, "η_in_HSE06": 0.58}, {"nucleus": "¹⁴N", "count": 1, "place_Å": "-0.95 -2.41 -0.33", "from_the_nearest_atom_with_the_most_spin_Å": 5.05, "neighbours": "3 Ga at 1.95 Å and 1 Sn at 2.10 Å", "spin_on_each_atom": {"HSE06": 0.049, "DD-PBE0": 0.049, "r²SCAN": 0.048, "PBEsol": 0.047, "PBEsol on the mesh": 0.047}, "spin_in_its_sphere_in_HSE06": {"s": 0.008, "p": 0.03}, "isotropic_a_MHz": {"HSE06": 24.1, "DD-PBE0": 24.1, "r²SCAN": 24.6, "PBEsol": 24.7, "PBEsol on the mesh": 21.5}, "core's_part_of_a_in_HSE06_MHz": -1.84, "axial_b_MHz": {"HSE06": 2.25, "DD-PBE0": 2.22, "r²SCAN": 2.23, "PBEsol": 1.98, "PBEsol on the mesh": 2.06}, "principal_values_in_HSE06_MHz": [28.6, 21.9, 21.7], "axis_of_b_in_HSE06": "0.48 0.80 0.37", "quadrupole_coupling_eQVzz/h_MHz": {"HSE06": 0.68, "DD-PBE0": 0.67, "r²SCAN": 0.65, "PBEsol": 0.66, "PBEsol on the mesh": 0.65}, "η_in_HSE06": 0.49}], "agreement_between_methods": {"about": "Each is against HSE06. The overlap is 1 − Σ|s − s′|/Σ(|s| + |s′|) over all atoms, and is 1 where their spins are the same. The counts and the mean are over the shells above that have a principal value of 5 MHz or more in HSE06, and the mean is of the changes' sizes, in the principal value whose axis lies nearest to that of HSE06's largest.", "DD-PBE0": {"overlap_of_the_atoms'_spins": 0.99, "shells_with_the_same_sign_of_a": "8 of 8", "same_strongest_shell": true, "mean_change_in_the_largest_principal_value_percent": 2}, "r²SCAN": {"overlap_of_the_atoms'_spins": 0.98, "shells_with_the_same_sign_of_a": "8 of 8", "same_strongest_shell": true, "mean_change_in_the_largest_principal_value_percent": 8}, "PBEsol": {"overlap_of_the_atoms'_spins": 0.93, "shells_with_the_same_sign_of_a": "8 of 8", "same_strongest_shell": true, "mean_change_in_the_largest_principal_value_percent": 11}}, "host_crystal": {"space_group": "P6_3mc", "primitive_cell_Å": ["3.1839 0.0000 0.0000", "-1.5920 2.7574 0.0000", "0.0000 0.0000 5.1846"], "supercell_matrix": [[3, -1, 1], [-2, -3, 2], [1, -2, -2]], "nearest_image_Å": 12.6}, "run_times": ["a rough start in PBEsol or PBEsol+U, an HSE06 relaxation, and the couplings in HSE06 and then in the three other methods, and in PBEsol on a mesh, in VASP (155 atoms): 11,378 s on 32 vCPUs (AMD EPYC)."]}